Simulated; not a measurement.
{"formula": "Gd2H2I3Cl", "space_group": "P3m1", "property": "relaxed structure and formation energy", "method": {"name": "r²SCAN+rVV10", "program": "dft", "known_error": "On layered crystals in our tests, it missed measured formation enthalpies by 0.08 eV per atom and volumes by 1.9% on average. Its competing phases and elements may have used any of our builds. Put on one zero, their energies agreed within 0.13 meV per atom in nine of ten, but about one magnetic run in fifty ended in another state."}, "notes": ["A learned potential took the relaxation's first steps, and DFT finished it. No distortion of lower symmetry was looked for, except any that an order of spins or orbitals brings, so the crystal may be unstable against one.", "The values with spin–orbit coupling rest on a further run, with no atom moved and the spins started along c. All the others leave it out.", "The hull is built from a list of measured and predicted phases of these elements, in the same method. Most of those were relaxed by a learned potential and then loosely by DFT, which in a few left the potential's cell as it was.", "The formation energy leaves out zero-point energy, which matters with so much hydrogen.", "A label such as Gd1 counts that element's sites, in the structure's order.", "Our list of phases has no other structure of this formula, so none was compared.", "Its gap is called direct or indirect in the zone of the magnetic cell, which is twice as large as the crystal's primitive cell and folds its bands.", "The gap of a halide in r²SCAN+rVV10 is typically 25 to 35% too narrow, by our tests.", "With spin–orbit coupling a gap in r²SCAN+rVV10 is usually too narrow, so it needn't be nearer the real one than the gap without.", "r²SCAN+rVV10 can choose the wrong magnetic order, or give one to a crystal that really has none."], "structure": {"cell": {"a": 3.967, "c": 14.805}, "sites": [["Gd", "1a", 0, 0, 0], ["Gd", "1a", 0, 0, 0.4732], ["H", "1b", "1/3", "2/3", 0.4765], ["H", "1c", "2/3", "1/3", 0.9998], ["I", "1b", "1/3", "2/3", 0.1444], ["I", "1b", "1/3", "2/3", 0.8553], ["I", "1c", "2/3", "1/3", 0.6189], ["Cl", "1c", "2/3", "1/3", 0.3605]], "relaxed_in": "r²SCAN+rVV10", "before_relaxation": {"source": "a calculated one from the Open Quantum Materials Database", "space_group": "P3m1", "cell": {"a": 3.978, "c": 15.505}, "sites": [["Gd", "1a", 0, 0, 0], ["Gd", "1a", 0, 0, 0.4881], ["H", "1b", "1/3", "2/3", 0.4918], ["H", "1c", "2/3", "1/3", 0.9993], ["I", "1b", "1/3", "2/3", 0.1383], ["I", "1b", "1/3", "2/3", 0.8617], ["I", "1c", "2/3", "1/3", 0.6277], ["Cl", "1c", "2/3", "1/3", 0.3798]]}}, "values": {"formation_energy_eV_per_atom": -1.553, "energy_above_hull_meV_per_atom": 9, "cohesive_energy_eV_per_atom": 3.92, "band_gap_eV": 2.69, "gap_is_direct": false, "least_direct_gap_eV": 2.73, "density_g_per_cm3": 6.03, "volume_Å3_per_atom": 25.22, "magnetic_order": "antiferromagnetic", "kind_of_order_is_decided_in_this_method": true, "net_moment_μB_per_formula_unit": 0.0, "formation_energy_with_spin_orbit_eV_per_atom": -1.543, "band_gap_with_spin_orbit_eV": 2.34, "dimensions_of_bonding": 2, "is_polar": true, "nearest_neighbours_Å": {"Gd–H": 2.29, "Gd–Cl": 2.83, "H–I": 3.11, "Gd–I": 3.13}, "neighbours": {"Gd1": "3 H at 2.29 Å and 6 I (3 at 3.13 and 3 at 3.14 Å) [GdH₃I₆ tricapped trigonal prism]", "Gd2": "3 H at 2.29 Å, 3 Cl at 2.83 Å and 3 I at 3.15 Å", "H1 and H2": "3 Gd at 2.29 Å", "I1 and I2": "3 Gd at 3.13 to 3.14 Å", "I3": "3 H at 3.11 Å and 3 Gd at 3.15 Å", "Cl": "3 Gd at 2.83 Å"}, "shortest_distances_of_other_pairs_Å": {"Gd–Gd": 3.97}, "lowest_mixture_of_other_formulas": [{"formula": "GdHI2", "space_group": "P6_3/mmc", "share_of_atoms": 0.75, "formation_energy_eV_per_atom": -1.388, "structure_is_from": "OQMD"}, {"formula": "GdHCl2", "space_group": "P6_3/mmc", "share_of_atoms": 0.25, "formation_energy_eV_per_atom": -2.084, "structure_is_from": "OQMD"}], "energy_above_that_mixture_meV_per_atom": 9}, "notes_on_the_results": {"notes": ["Through its 3 H and 6 I, Gd1 shares faces with 6 Gd. Through its 3 H, 3 I and 3 Cl, Gd2 shares faces with 6 Gd.", "The strongest bonds, judged by their lengths, form layers, and the shortest contact between those is I–Cl at 3.93 Å.", "The formation energy is relative to ferromagnetic hcp Gd, H₂ molecules, solid I₂ and Cl₂ molecules."]}, "run_times": {"relaxation_and_ground_state": ["The learned potential PET-OMat, first guess at the structure, which DFT may not use (8 atoms): 8 s on 4 vCPUs (AMD EPYC).", "r²SCAN+rVV10 single point, 6 runs (spin-polarised): from 13 s (8 atoms, 72 k-points, light settings) to 31 s (16 atoms, 36 k-points, light settings) on 4 vCPUs (Intel Xeon), summing to 2.2 min.", "r²SCAN+rVV10 single point, 6 runs (spin-polarised, light settings): from 9 s (16 atoms, 36 k-points) to 28 s (32 atoms, 24 k-points) on 16 vCPUs (Intel Xeon), summing to 1.7 min.", "r²SCAN+rVV10 relaxation, 6 runs (spin-polarised): from 9 s (8 atoms, 72 k-points, 2 steps) to 2.1 min (32 atoms, 72 k-points, 2 steps) on 16 vCPUs (Intel Xeon), summing to 3.9 min.", "r²SCAN+rVV10 single point with band energies, 5 runs (16 atoms, spin-polarised): from 9 s (16 k-points, bands at 13 k-points) to 69 s (144 k-points, bands at 69 k-points) on 16 vCPUs, summing to 3.2 min.", "r²SCAN+rVV10+SOC single point with band energies, 2 runs (16 atoms, 16 k-points): 35 s (with a search for the band edges over many further k-points) and 46 s (bands at 13 k-points) on 16 vCPUs (Intel Xeon).", "Together these used 2.9 vCPU-hours."]}}